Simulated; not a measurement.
{"conductor": "TaSi2 (C40)", "space_group": "P6_222 (180)", "shape": "a free-standing (10-11) film with both faces ending in Si that, as cut, lies 0.67 Å above the next layer, of Si", "atoms_in_the_bare_cut's_repeat": "Ta9Si20", "nominal_thickness_nm_at_r²SCAN's_lattice": 1.13, "series": ["The (10-11) films of TaSi2 (C40) with both faces ending in Si that, as cut, lies 0.67 Å above the next layer, of Si", "Conductors' bare films of about 1.15 nm in thickness"], "about": "The ballistic conductance counts the channels that are open along the current, with the atoms at rest. It's the most that this perfect periodic structure could pass, with ideal contacts, and isn't a resistivity: a real line conducts far less once it's longer than a mean free path, and roughness can scatter its surface's states most.", "method": "Plane-wave PAW DFT in VASP, in r²SCAN, PBEsol, RPBE and PBEsol+SOC, at 450 eV, with the datasets Si and Ta_pv, about 15 Å of vacuum and no dipole correction. The structure is r²SCAN's, and in PBEsol and RPBE it's scaled evenly to that method's own bulk volume, without being relaxed again. PBEsol+SOC adds spin–orbit coupling to PBEsol's converged potential, without further self-consistency. The self-consistent run, which gives the work function, has a Gaussian smearing of 0.06 eV, and k-points that span 60 Å or more. In its fixed potential we took the bands and their slopes at 60 k-points in r²SCAN. Our own script then continued each level linearly across its cell of that mesh, found the chemical potential at 300 K, and averaged the number of open channels over the electrons' energies. The bulk's values are calculated likewise, along the same direction. The nominal thickness is that of a layer that holds the conductor's atoms at the bulk's mean volume for an atom. The excess energy is at 0 K, over as much of the bulk crystal as its atoms make, with the rest as diamond Si. That is a lower bound, as the conductor may form a richer compound before it can stand beside that element. 1 fΩ m² is 10⁻¹⁵ Ω m², and one quantum is 77.5 µS.", "structure_found_by": "It's a flat cut through the crystal. It keeps r²SCAN's bulk lattice along its plane, in the shortest repeat. PBEsol relaxed all its atoms, both as cut and from a shaken start with no symmetry. The shaken one ended no lower, to within 9 meV, so r²SCAN then relaxed the other. Longer repeats and other packings weren't searched, so it needn't be the lowest form, and a real film might reconstruct or break up. r²SCAN's relaxation has 0.1 eV of smearing, and k-points that span 40 Å or more. With those it also tried a start with parallel moments and one with mixed signs. No moment of 0.1 μB stayed that lowers the cell by 3 meV, so the final runs start with no spin.", "tests": "Our sums gave free electrons' exact conductance within 1% in one, two and three dimensions, but they can miscount at a node or a small gap, usually upwards, unless the mesh there is very fine. Several metals' bulk conductances are within about 1% of those that a second code, our DFT code, gave by another method, and CoSi's and CuAl2's within 3%. A finer mesh moved most tested bulks' by at most about 1%. In seven films, of Cu, Ru, Mo, NiAl, MoP, CoSi and NbAs, a cutoff of 600 eV, 5 Å more vacuum, denser k-points or a finer mesh for the bands moved r²SCAN's conductance by at most 1.1%, its excess energy by 0.4% and its work function by 0.03 eV (0.7%). ", "lab_check": "The conductance hasn't been checked against measurements. The work functions missed our check, on 24 clean faces of ten elements, in films of 1.5 nm or more, against Derry, Kern and Worth's recommended values (as arXiv:1902.07811 quotes them). On average r²SCAN's were 0.28 eV (5.9%) off, PBEsol's 0.20 eV (4.2%) and RPBE's 0.41 eV (8.7%), mostly too low, where our mark was 5%. Their changes between faces were 38 to 43% off, against a mark of 35%, though about 89% had the right sign.", "results": {"r²SCAN": {"ballistic_conductance_along": {"[1-210]": {"in_quanta_of_2e2_over_h_per_nm_of_width": 3.75, "per_area_of_the_cross_section_per_fOhm_m2": 0.258, "the_bulk's_per_fOhm_m2": 0.373, "over_the_bulk's": 0.691, "quanta_with_the_chemical_potential_shifted_by_eV": {"-0.2": 4.59, "-0.1": 3.78, "+0.1": 3.13, "+0.2": 2.11}}, "[11-2-3]": {"in_quanta_of_2e2_over_h_per_nm_of_width": 4.03, "per_area_of_the_cross_section_per_fOhm_m2": 0.276, "the_bulk's_per_fOhm_m2": 0.375, "over_the_bulk's": 0.738, "quanta_with_the_chemical_potential_shifted_by_eV": {"-0.2": 4.07, "-0.1": 3.86, "+0.1": 3.25, "+0.2": 2.53}}}, "density_of_states_at_the_chemical_potential_per_eV_and_atom_of_the_conductor": 0.438, "the_bulk's_density_of_states": 0.301, "work_function_eV": 5.17, "excess_energy_eV_per_atom": 0.338, "excess_energy_per_nominal_surface_J_m2": 2.11}, "PBEsol": {"lengths_scaled_by": 0.9975, "ballistic_conductance_along": {"[1-210]": {"in_quanta_of_2e2_over_h_per_nm_of_width": 3.67, "per_area_of_the_cross_section_per_fOhm_m2": 0.253, "the_bulk's_per_fOhm_m2": 0.374, "over_the_bulk's": 0.676, "quanta_with_the_chemical_potential_shifted_by_eV": {"-0.2": 4.41, "-0.1": 3.71, "+0.1": 2.99, "+0.2": 2.2}}, "[11-2-3]": {"in_quanta_of_2e2_over_h_per_nm_of_width": 4.03, "per_area_of_the_cross_section_per_fOhm_m2": 0.278, "the_bulk's_per_fOhm_m2": 0.381, "over_the_bulk's": 0.729, "quanta_with_the_chemical_potential_shifted_by_eV": {"-0.2": 3.91, "-0.1": 3.94, "+0.1": 3.07, "+0.2": 2.65}}}, "density_of_states_at_the_chemical_potential_per_eV_and_atom_of_the_conductor": 0.476, "the_bulk's_density_of_states": 0.326, "work_function_eV": 5.13, "excess_energy_eV_per_atom": 0.346, "excess_energy_per_nominal_surface_J_m2": 2.18}, "RPBE": {"lengths_scaled_by": 1.0097, "ballistic_conductance_along": {"[1-210]": {"in_quanta_of_2e2_over_h_per_nm_of_width": 3.71, "per_area_of_the_cross_section_per_fOhm_m2": 0.252, "the_bulk's_per_fOhm_m2": 0.37, "over_the_bulk's": 0.683, "quanta_with_the_chemical_potential_shifted_by_eV": {"-0.2": 4.46, "-0.1": 3.86, "+0.1": 2.93, "+0.2": 2.3}}, "[11-2-3]": {"in_quanta_of_2e2_over_h_per_nm_of_width": 4.04, "per_area_of_the_cross_section_per_fOhm_m2": 0.275, "the_bulk's_per_fOhm_m2": 0.372, "over_the_bulk's": 0.739, "quanta_with_the_chemical_potential_shifted_by_eV": {"-0.2": 3.88, "-0.1": 3.86, "+0.1": 3.09, "+0.2": 2.78}}}, "density_of_states_at_the_chemical_potential_per_eV_and_atom_of_the_conductor": 0.479, "the_bulk's_density_of_states": 0.338, "work_function_eV": 4.99, "excess_energy_eV_per_atom": 0.294, "excess_energy_per_nominal_surface_J_m2": 1.8}, "PBEsol+SOC": {"lengths_scaled_by": 0.9975, "ballistic_conductance_along": {"[1-210]": {"in_quanta_of_2e2_over_h_per_nm_of_width": 3.33, "per_area_of_the_cross_section_per_fOhm_m2": 0.229, "the_bulk's_per_fOhm_m2": 0.372, "over_the_bulk's": 0.616, "quanta_with_the_chemical_potential_shifted_by_eV": {"-0.2": 4.14, "-0.1": 3.54, "+0.1": 2.78, "+0.2": 2.15}}, "[11-2-3]": {"in_quanta_of_2e2_over_h_per_nm_of_width": 3.81, "per_area_of_the_cross_section_per_fOhm_m2": 0.262, "the_bulk's_per_fOhm_m2": 0.378, "over_the_bulk's": 0.695, "quanta_with_the_chemical_potential_shifted_by_eV": {"-0.2": 3.72, "-0.1": 3.68, "+0.1": 3.0, "+0.2": 2.68}}}, "density_of_states_at_the_chemical_potential_per_eV_and_atom_of_the_conductor": 0.475, "the_bulk's_density_of_states": 0.339}}, "agreement_on_the_conductance_per_area": {"[1-210]": {"range_across_methods_as_percent_of_their_mean": 12, "it_is": "below the bulk's in every method"}, "[11-2-3]": {"range_across_methods_as_percent_of_their_mean": 6, "it_is": "below the bulk's in every method"}}, "inside_the_film": {"about": "In r²SCAN. The shares of the conductance along [1-210] weigh each state by its projections on the atoms' spheres, which favour d orbitals.", "layers": 29, "spacings_of_the_top_layers_in_the_bulk_and_here_A": [[0.059, 0.034], [0.613, 0.622], [0.496, 0.395]], "percent_of_the_conductance_by_layer_from_the_top": [["Si", 1.5], ["Si", 3.5], ["Si", 2.6], ["Si", 1.8], ["Ta", 8.9], ["Ta", 6.7], ["Ta", 8.0], ["Si", 1.3], ["Si", 0.9], ["Si", 0.9], ["Si", 1.0], ["Si", 0.8], ["Si", 0.9], ["Ta", 7.9], ["Ta", 7.0], ["Ta", 7.9], ["Si", 0.9], ["Si", 0.8], ["Si", 1.0], ["Si", 0.9], ["Si", 0.9], ["Si", 1.3], ["Ta", 8.0], ["Ta", 6.7], ["Ta", 8.9], ["Si", 1.8], ["Si", 2.6], ["Si", 3.5], ["Si", 1.5]]}, "structure_in_r²SCAN": {"repeat_A": [[4.7827, 0.0, 0.0], [2.3914, 7.7549, 0.0]], "currents'_directions": {"[1-210]": [1.0, 0.0, 0.0], "[11-2-3]": [0.295, -0.956, 0.0]}, "atoms_A": [["Si", 1.234, 6.693, 7.561], ["Si", 1.222, 9.102, 7.595], ["Si", 2.408, 3.817, 8.217], ["Si", 3.6, 8.659, 8.613], ["Ta", 3.611, 6.103, 8.733], ["Ta", -0.014, 3.095, 9.28], ["Ta", 1.162, 7.936, 9.98], ["Si", 1.217, 5.35, 9.815], ["Si", 4.75, 10.186, 10.347], ["Si", 3.508, 4.635, 10.988], ["Si", 3.503, 7.183, 11.062], ["Si", 2.392, 9.397, 11.676], ["Si", 1.243, 6.464, 12.197], ["Ta", 1.191, 3.878, 12.202], ["Ta", 4.779, 8.679, 12.8], ["Ta", 3.582, 5.724, 13.398], ["Si", -1.148, 3.138, 13.403], ["Si", 2.392, 7.96, 13.924], ["Si", 3.503, 10.174, 14.538], ["Si", 1.117, 4.967, 14.612], ["Si", 4.75, 7.171, 15.253], ["Si", 3.609, 4.253, 15.785], ["Ta", 1.162, 9.422, 15.62], ["Ta", 2.377, 6.507, 16.32], ["Ta", 1.22, 3.499, 16.867], ["Si", 3.6, 8.698, 16.987], ["Si", 0.017, 5.786, 17.383], ["Si", 1.222, 8.256, 18.005], ["Si", -1.157, 2.909, 18.039]]}, "run_times": ["r²SCAN relaxation of a bulk crystal, in VASP, 4 runs (2 to 9 atoms): 14 to 241 s each on 16 vCPUs (AMD EPYC, Intel Xeon).", "r²SCAN bands of a bulk crystal, in VASP (9 atoms): 383 s on 32 vCPUs (Intel Xeon).", "PBEsol relaxation of a bulk crystal, in VASP, 4 runs (2 to 9 atoms): 5 to 92 s each on 16 vCPUs (AMD EPYC, Intel Xeon).", "PBEsol bands of a bulk crystal, in VASP (9 atoms): 187 s on 32 vCPUs (AMD EPYC).", "RPBE relaxation of a bulk crystal, in VASP, 4 runs (2 to 9 atoms): 10 to 143 s each on 16 vCPUs (AMD EPYC, Intel Xeon).", "RPBE bands of a bulk crystal, in VASP (9 atoms): 181 s on 32 vCPUs (AMD EPYC).", "PBEsol bands with spin–orbit coupling of a bulk crystal, in VASP (9 atoms): 596 s on 32 vCPUs (AMD EPYC).", "PBEsol relaxation of a film, in VASP, 2 runs (29 atoms): 1,067 to 1,348 s each on 32 vCPUs (AMD EPYC).", "r²SCAN relaxation of a film, in VASP (29 atoms): 1,674 s on 32 vCPUs (Intel Xeon).", "r²SCAN single point of a film, in VASP, 2 runs (29 atoms): 1,812 to 2,146 s each on 32 vCPUs (AMD EPYC).", "r²SCAN bands of a film, in VASP (29 atoms): 2,263 s on 32 vCPUs (Intel Xeon).", "r²SCAN single point of a bulk crystal, in VASP, 2 runs (2 to 9 atoms): 27 to 887 s each on 16 vCPUs (AMD EPYC, Intel Xeon).", "PBEsol bands of a film, in VASP (29 atoms): 1,007 s on 32 vCPUs (Intel Xeon).", "PBEsol single point of a bulk crystal, in VASP, 2 runs (2 to 9 atoms): 9 to 434 s each on 16 vCPUs (Intel Xeon).", "RPBE bands of a film, in VASP (29 atoms): 1,090 s on 32 vCPUs (Intel Xeon).", "RPBE single point of a bulk crystal, in VASP, 2 runs (2 to 9 atoms): 9 to 592 s each on 16 vCPUs (AMD EPYC).", "PBEsol bands with spin–orbit coupling of a film, in VASP (29 atoms): 4,487 s on 32 vCPUs (Intel Xeon)."]}